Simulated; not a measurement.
{"formula": "Na2PdH2", "space_group": "I4/mmm", "property": "band gap", "method": {"name": "HSE06, without phonons or spin–orbit coupling", "program": "dft", "known_error": "In our tests HSE06 closed several narrow gaps, of up to 0.3 eV, and an optical one of 0.75 eV. A zero can also be false where the real crystal has a lower symmetry."}, "structure": {"cell": {"a": 3.541, "c": 11.252}, "sites": [["Na", "4e", 0, 0, 0.3602], ["Pd", "2a", 0, 0, 0], ["H", "4e", 0, 0, 0.1498]], "relaxed_in": "r²SCAN", "starting_structure": "a calculated one from the Materials Project"}, "values": {"band_gap_eV": 0.0}, "ground_state": {"method": "r²SCAN", "program": "dft", "energy_above_hull_meV_per_atom": 0, "band_gap_eV": 0.0, "magnetic_order": "none"}, "notes_on_the_results": {"notes": ["The valence and conduction bands overlap, by at least 0.22 eV."]}, "run_times": {"this_property": ["HSE06 single point with band energies (5 atoms, 243 k-points, bands at 6 k-points): 10 s on 16 vCPUs (AMD EPYC).", "HSE06 single point (5 atoms, 243 k-points): 8 s on 16 vCPUs (AMD EPYC).", "Together these used 4.8 vCPU-minutes."]}}